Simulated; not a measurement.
{"formula": "Mg6CoO8", "space_group": "Fm-3m", "property": "lattice thermal conductivity", "of": {"temperature_K": 300}, "method": {"name": "the phonons' Boltzmann equation with three-phonon, four-phonon and isotope scattering but none by spins, and wave-like tunnelling between branches, on forces from r²SCAN+U", "program": "The DFT code, phono3py 4.13 and FourPhonon 1.3, with our own scripts for the force constants", "known_error": "Our test against measurement left out runs that failed such a check."}, "notes": ["The crystal is taken as perfectly ordered, and any mixing of its elements on one kind of site, as in a solid solution, would usually lower the conductivity, and greatly if their masses differ widely.", "An element's sites are numbered in the order in which the structure lists them.", "Wavevectors q are in the reciprocal axes of the conventional cell.", "The remaining notes are on the crystal's structure and ground state.", "In our tests on oxides, the gap in r²SCAN with a U missed measured ones by 0.5 eV on average, and was about as often too wide as too narrow.", "r²SCAN+U can choose the wrong magnetic order, or give one to a crystal that really has none."], "caution": "Some of these results are doubtful; see the notes after them.", "structure": {"cell": {"a": 8.338}, "sites": [["Mg", "24d", 0, 0.25, 0.25], ["Co", "4a", 0, 0, 0], ["O", "8c", 0.25, 0.25, 0.25], ["O", "24e", 0.2278, 0, 0]], "relaxed_in": "r²SCAN+U (U = 2.3 eV on Co)", "starting_structure": "a calculated one from the Alexandria database"}, "values": {"conductivity_W_per_m_K": null}, "ground_state": {"method": "r²SCAN+U", "program": "dft", "energy_above_hull_meV_per_atom": 0, "magnetic_order": "antiferromagnetic"}, "notes_on_the_results": {"notes": ["Those differ slightly, which adds to the error of any difference between the runs, and can by itself fail a check.", "The conductivity isn't settled, since the fitted force constants miss the cubic forces by 30.8%, where the limit is 25%. That is a failure of the fit, which in a magnet or a metal can come of the electrons changing their state as the atoms move.", "The solution itself came to 16.9 W/(m K), as a mean over directions. That and the figures below may be far off, and count as no values. The force constants were fitted to the forces in 20 randomly displaced supercells, with Born charges found by perturbation theory with PBEsol+U, on the crystal as relaxed in that, with a U of 3.32 eV on Co.", "The forces are those of the antiferromagnetic state that was calculated, at 0 K. Its spins or orbitals then have less symmetry than the crystal, so the fit averages the force constants over their domains, and misses the harmonic forces by 4.6%. Heat that the spins carry is left out, and so is their scattering of phonons. That scattering would lower the lattice's part, above all where the spins are disordered. In our test at 300 K, MnF₂, MnO and MnTe, and NiO and Fe₂O₃ with a U, came out at 0.7 to 1.4 times their measured conductivities, but Cr₂O₃ at 3.4 times.", "The heat capacity is 3.11 MJ/(m³ K). In displacements as large as classical thermal motion's, the cubic forces are 13% of the harmonic ones. The strongest bonds set that figure, which says little of a loosely held atom. Over all the modes, most of which carry little heat, the phonons' widths are on average 0.8% of their frequencies. Four-phonon collisions make 4% of the scattering of those that carry the heat.", "Half of the heat is carried by phonons below 121 cm⁻¹, and nine tenths below 366, in a spectrum that reaches 679. Half is carried by free paths of over 42 nm, in modes that hold 1.0% of the heat capacity. Half is carried by phonons that are faster than 5.2 km/s, and half by those that live longer than 7.6 ps. These medians follow whichever modes still carry the heat, so more scattering can raise them.", "By frequency, 39% of the heat is carried below 100 cm⁻¹, and from there, in steps of 50 cm⁻¹, the shares are 24, 14, 6, 3, 3, 3, 3 and 2%, with 3% above 500. By branch, counted from the lowest at each wavevector, the first 6 carry 19, 35, 26, 1, 1 and 1%, and the other 39 together 17%.", "These are the 8 modes with the largest shares of the heat on this mesh of 729 wavevectors, each with its number of equivalent wavevectors, its frequency, speed and lifetime, and their joint share: branch 3 at q = (1/9, 1/9, 1/9), ×8, 70 cm⁻¹, 8.9 km/s, 36 ps, 9.9%; branch 2 at q = (2/9, 0, 0), ×6, 50 cm⁻¹, 5.5 km/s, 74 ps, 5.6%; branch 1 at q = (2/9, 0, 0), ×6, 50 cm⁻¹, 5.5 km/s, 74 ps, 5.6%; branch 2 at q = (2/9, 2/9, 0), ×12, 71 cm⁻¹, 5.7 km/s, 42 ps, 5.4%; branch 2 at q = (4/9, 2/9, 0), ×24, 111 cm⁻¹, 5.3 km/s, 16 ps, 3.0%; branch 2 at q = (1/3, 1/9, 1/9), ×24, 80 cm⁻¹, 5.1 km/s, 14 ps, 2.8%; branch 3 at q = (2/9, 2/9, 0), ×12, 110 cm⁻¹, 8.2 km/s, 9.5 ps, 2.6%; branch 3 at q = (1/3, 1/9, 1/9), ×24, 126 cm⁻¹, 8.0 km/s, 5.2 ps, 2.4%. The modes nearest Γ also stand for the longer waves that the mesh misses, so their shares, and those of the lowest frequencies, depend on the mesh.", "It would be 4% higher without four-phonon scattering, 4% higher with one isotope of each element, and the same by relaxation times. Tunnelling between modes gives 4% of it, or 0.73 W/(m K), which is left out of the shares of the heat above. Our own correction for the longest sound waves, which phono3py's mesh samples poorly, gives 12% of the conductivity. In grains of 100 nm, whose walls scatter every phonon, it is 10.6 W/(m K), or 63% as much. That includes 0.74 W/(m K) of tunnelling, which was calculated again with the walls' scattering added to the modes' widths. Of the heat in those grains, tunnelling aside, half is carried below 164 cm⁻¹ and nine tenths below 432, and the lowest three branches carry 69%. Tunnelling isn't calculated again for the mean values without four-phonon scattering and with one isotope of each element, but is held at 0.73 W/(m K).", "By the fitted force constants, the lowest optical mode at Γ is 228 cm⁻¹, with 95% of its kinetic energy on Mg; and the lowest mode of the waves that double the cell, at L, is 146 cm⁻¹, moving the atoms mostly across the wavevector, with 39% of its kinetic energy on Mg, 35% on O (28% on O2) and 27% on Co. A mode can be low because its atoms are heavy, so these shares needn't show which atom is held most loosely.", "A separate calculation of its harmonic spectrum, by frozen waves, found no imaginary mode at its own wavevectors."]}, "run_times": {"this_property": ["Drawing of randomly displaced supercells: 2 s on 4 vCPUs (AMD EPYC).", "r²SCAN+U single point, 21 runs (spin-polarised): from 71 s (90 atoms, 4 k-points) to 10 min (150 atoms, 6 k-points) on 16 vCPUs (AMD EPYC), summing to 71 min.", "r²SCAN+U single point, with its SCF unconverged, 3 runs (150 atoms, spin-polarised): from 20 min (3 k-points) to 34 min (6 k-points) on 16 vCPUs (AMD EPYC), summing to 87 min.", "r²SCAN+U single point, 3 runs (150 atoms, spin-polarised): from 42 min (3 k-points) to 63 min (6 k-points) on 32 vCPUs (Intel Xeon), summing to 2.5 h.", "PBEsol+U single point, 2 runs (30 atoms, 36 k-points, spin-polarised): 20 to 24 s each on 4 vCPUs (AMD EPYC).", "PBEsol+U search for the lowest filling of the orbitals (30 atoms, 8 k-points, spin-polarised, light settings): 1.9 min on 4 vCPUs (AMD EPYC).", "PBEsol+U relaxation, 2 runs (30 atoms, spin-polarised): 15 s (36 k-points, 6 steps) and 24 s (150 k-points, 2 steps) on 16 vCPUs (AMD EPYC).", "PBEsol+U single point with band energies, 2 runs (30 atoms, 150 k-points, spin-polarised): 18 s (bands at 21 k-points) and 36 s (bands at 98 k-points) on 16 vCPUs (AMD EPYC).", "PBEsol+U DFPT permittivity and Born charges with their ground state (30 atoms, 60 k-points, further k-points of its own for the field's response, spin-polarised): 2.2 min on 16 vCPUs (AMD EPYC).", "phono3py and FourPhonon, phonon Boltzmann transport with three-phonon scattering and randomly sampled four-phonon processes, after a fit of force constants to given forces (15 atoms, 729 three-phonon q-points): 2.9 min on 16 vCPUs (AMD EPYC).", "Together these used 124 vCPU-hours."]}}